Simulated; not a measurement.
{"formula": "YCo5P3", "space_group": "Cmcm", "property": "plasma frequency and Fermi velocity", "method": {"name": "r²SCAN", "program": "The DFT code and BoltzTraP2 26.3.1", "known_error": "In our tests on 28 metals, its plasma frequencies missed the measured ones by 13% in the median and were mostly too high, most of all in the magnets Fe and FeSn, at 1.7 and 2.6 times the measured."}, "notes": ["BoltzTraP2 interpolated the bands from 1085 irreducible k-points. The sums over the Fermi surface are at 300 K, without spin–orbit coupling. The plasma frequency is Drude's, unscreened. All electrons are taken to have one mean free path λ, which isn't calculated. Correlations that make electrons heavier are left out.", "These are the figures of the magnetic order that is given, and can change much with that order.", "The remaining notes are on the crystal's structure and ground state.", "r²SCAN puts the magnetic metals Cr, Fe and Co too low in energy beside many of their compounds, so one that has been made can seem unstable, most of all where that element is among its competing phases.", "r²SCAN can give a metal moments that are too large, or that the real one lacks, and can choose the wrong order."], "caution": "The crystal's structure or ground state is in some doubt; see the notes after the results.", "values": {"plasma_frequency_eV": 2.23, "rms_fermi_velocity_1e5_m_per_s": 2.54, "resistivity_times_mean_free_path_1e-16_ohm_m2": 28.0, "lowest_plasma_frequency_eV": 1.88, "highest_plasma_frequency_eV": 2.55, "resistivity_times_mean_free_path_along_best_axis_1e-16_ohm_m2": 21.5, "resistivity_times_mean_free_path_along_worst_axis_1e-16_ohm_m2": 36.5, "spin_polarisation_of_current_percent": 69}, "structure": {"cell": {"a": 3.559, "b": 11.356, "c": 11.197}, "sites": [["Y", "4c", 0, 0.1606, 0.25], ["Co", "4a", 0, 0, 0], ["Co", "8f", 0, 0.1985, 0.5698], ["Co", "8f", 0, 0.4504, 0.1478], ["P", "4c", 0, 0.8795, 0.25], ["P", "8f", 0, 0.3821, 0.5391]], "relaxed_in": "r²SCAN", "starting_structure": "a calculated one from the Alexandria database"}, "ground_state": {"method": "r²SCAN", "program": "dft", "energy_above_hull_meV_per_atom": 70, "magnetic_order": "ferromagnetic"}, "notes_on_the_results": {"notes": ["The plasma frequency is 2.55 eV along a, 2.22 along c and 1.88 along b, with a root mean square of 2.23.", "The resistivity times λ is 21.5 × 10⁻¹⁶ Ω m² along a, 29.9 along c and 36.5 along b, with a harmonic mean of 28.0.", "The mean plasma frequency is 2.05 eV for the majority spin and 0.88 eV for the minority spin, which add in squares. In these sums the two spins have 0.26 and 0.11 states per eV and atom, with root-mean-square velocities of 2.80 and 1.81 × 10⁵ m/s. With one relaxation time, the current's spin polarisation is 69%, in favour of the majority spin.", "The remaining notes are on the crystal's structure and ground state.", "The crystal lies 70 meV per atom above another structure of this formula, one from the Materials Project in space group Pnma."]}, "run_times": {"this_property": ["r²SCAN single point with band energies, 10 runs (18 atoms, 450 k-points, spin-polarised): from 72 s (bands at 68 k-points) to 2.7 min (bands at 320 k-points) on 16 vCPUs (Intel Xeon), summing to 17 min.", "BoltzTraP2, band interpolation and Boltzmann transport, 4 runs (18 atoms, 17 bands): from 3 s (68 irreducible k-points) to 9 s (1,085 irreducible k-points) on 4 vCPUs (AMD EPYC), summing to 24 s.", "Together these used 4.7 vCPU-hours."]}}